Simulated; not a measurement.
{"what": "Decomposition of CH3OH in the gas", "formula": "CH4O", "about": "The first step by which one uncharged molecule falls into two, in the gas, which competes with atomic layer deposition. Routes of several steps, chains of radicals, reactions between molecules and those on surfaces weren't searched, and any of them can be far faster. The molecule is a precursor, a co-reactant or a possible by-product of a cycle that deposits a conductor, and may never have been made. Formulas show which atoms are joined, and no multiple bonds.", "method": {"program": "The DFT code, in Gaussian basis sets, with all electrons and scalar relativity (X2C), but for the values that are marked as in plane waves.", "search": "The learned potential OrbMol-v2 searched each species' shapes, conformers and spins. It also ranked the breaking of every bond outside a ring, and the usual eliminations, in which an atom or group moves through a ring of up to six to another that then leaves. It sought the saddles of up to six with low products. DFT followed the loss of each ligand from a metal, and what the potential found likeliest of the rest. Retro-ene steps, those that break two bonds of a ring, and most within one alkyl group weren't searched.", "structures": "The lowest few forms of each low spin, and the saddles, were relaxed in PBE0-D3(BJ), which also gave the harmonic vibrations. That used x2c-TZVPPall on C and H, and the energies' basis on other atoms.", "energies": "Single points on those structures, each with a search for lower electronic states, in x2c-TZVPPall (quadruple zeta from K on) with added diffuse functions, and with no counterpoise correction. Open shells are unrestricted, and so is a singlet where that lowers it. Each species has the spin that is lowest in ωB97M-V, which is the main method, and a saddle has the molecule's. ωB97M(2) is a double hybrid, which can fail badly for a partly filled d shell.", "CCSD(T)": "On restricted Hartree–Fock orbitals, in x2c-TZVPPall, plus MP2's change on going to x2c-QZVPPall with added diffuse functions. Hf to Hg instead have cc-pwCVTZ-PP and cc-pwCVQZ-PP, with core potentials. The valence is correlated, with any shells just under it. It isn't extrapolated to a complete basis.", "plane_waves": "Four functionals that are used on metals' surfaces are shown for comparison, and enter no rate. They are PAW single points on the same structures and spins, with 10 Å or more between periodic images, and cutoffs centred on 510 or 570 eV. RPBE has no dispersion, and optB88-vdW is close kin to rev-vdW-DF2, so their agreement shows little.", "thermal_terms": "An ideal gas of rigid rotors with unscaled harmonic vibrations, in one conformer. The entropy of modes under about 100 cm⁻¹ is damped by Grimme's formula. All the methods share these terms, and the spin–orbit shift.", "charges_and_bond_orders": "Intrinsic charges come from the DFT code's own form of intrinsic atomic orbitals, and bond orders are Wiberg–Mayer indices in similar orbitals.", "rates": "A channel with a saddle has transition-state theory's rate, with no tunnelling. One without is a rough ceiling, as no path was calculated: the equilibrium constant, times the rate at which its products would rejoin at every collision of hard spheres 5 Å across. That ceiling and kT/h cap every channel. A barrier to rejoining, a change of spin or the need to line up can make the real rate lower by powers of ten. Each is then slowed to 100 Pa of N2 by Lindemann and Hinshelwood's formula, with strong collisions and harmonic states. They're forward rates alone, and an error of 10 kJ/mol changes one 8-fold at 300 °C. The shared entropies' error can be tenfold too, and isn't in the spread."}, "check_against_measurements": "On 36 measured main-group bond enthalpies (nearly all to H, halogens or alkyls, and none of them to Ga or In), ωB97M-V is off by a mean of 10 kJ/mol (3.1%), and passes the marks that were set beforehand. A check on 9 measured activation energies (of β-hydride elimination from alkyls of B, Al and Ga, and of the decay of SiH4, Si2H6 and GeH4) missed its marks, as only 5 gave a saddle in PBE0. With ωB97M-V added for such saddles, 9 of the same cases give one, and ωB97M-V is off by a mean of 10 kJ/mol (6.3%), and most on Si2H6, whose saddle lies under its products. Its changes between like molecules are 83% off, and too few are clear for a verdict. Against 5 measured rates of silanes' and aluminium alkyls' eliminations at high pressure, the rates were off by a mean factor of 18.1 in ωB97M-V, 19.8 in PBE0-D3(BJ) and 86.0 in r²SCAN-D4. As free-energy barriers, in ωB97M-V, 8 differences between them of over 0.2 eV (0.68 on average) were 29% off, and 100% had the right sign. So ωB97M-V missed our pass mark (tenfold, with differences under 50% off and 85% right in sign). No transition metal's rate was checked, nor the slowing at low pressure.", "searched": {"starts_of_the_molecule": 24, "channels_ranked_by_the_learned_potential": 4, "saddles_sought": 1, "saddles_that_it_found": 1}, "channels": [{"reaction": "CH3OH → CH3 + OH", "how": "a covalent bond breaks", "products_less_the_molecule": {"enthalpy_at_298_K_kJ_per_mol": {"ωB97M-V": 383.9, "PBE0-D3(BJ)": 375.5, "r²SCAN-D4": 356.9, "ωB97M(2)": 386.8, "CCSD(T)": 379.4}, "agreement": "They agree on its sign, and span 30 kJ/mol, or 8% of ωB97M-V's.", "the_same_in_plane_waves": {"rev-vdW-DF2": 395.2, "r²SCAN+rVV10": 359.5, "optB88-vdW": 384.0, "RPBE": 359.8}, "spin–orbit_shift_within_those_kJ_per_mol (only degenerate radicals' and atoms' first-order lowering)": -0.8, "PBE0-D3(BJ)_entropy_at_298_K_and_1_bar_J_per_mol_K": 140}, "ceiling_on_the_forward_rate_at_300_°C": {"log10_per_s_in_100_Pa_of_N2": {"ωB97M-V": -20.1, "PBE0-D3(BJ)": -19.4, "r²SCAN-D4": -17.9, "ωB97M(2)": -20.3, "CCSD(T)": -19.7}, "in_ωB97M-V": {"at_high_pressure": {"log10_per_s": -17.4, "Arrhenius_energy_kJ_per_mol": 386, "log10_of_the_prefactor_per_s": 17.8}, "log10_of_the_share_of_10_Pa_of_this_reactant_that_this_step_alone_would_split_at_equilibrium": -11.8}}}, {"reaction": "CH3OH → HCHO + H2", "how": "H moves from C to H through a ring of 4 atoms, and the bond between that H and O breaks", "products_less_the_molecule": {"enthalpy_at_298_K_kJ_per_mol": {"ωB97M-V": 95.9, "PBE0-D3(BJ)": 108.5, "r²SCAN-D4": 96.9, "ωB97M(2)": 93.5, "CCSD(T)": 91.3}, "agreement": "They agree on its sign, and span 17 kJ/mol, or 18% of ωB97M-V's.", "the_same_in_plane_waves": {"rev-vdW-DF2": 80.7, "r²SCAN+rVV10": 97.2, "optB88-vdW": 75.7, "RPBE": 72.8}, "PBE0-D3(BJ)_entropy_at_298_K_and_1_bar_J_per_mol_K": 111}, "saddle": {"notes": "It's the lowest of 16 tries with the learned potential, refined in PBE0-D3(BJ). It was followed downhill to both sides in PBE0-D3(BJ).", "over_the_molecule": {"enthalpy_at_298_K_kJ_per_mol": {"ωB97M-V": 374.1, "PBE0-D3(BJ)": 361.0, "r²SCAN-D4": 351.8, "ωB97M(2)": 377.9, "CCSD(T)": 377.9}, "agreement": "They agree on its sign, and span 26 kJ/mol, or 7% of ωB97M-V's.", "the_same_in_plane_waves": {"rev-vdW-DF2": 337.1, "r²SCAN+rVV10": 350.9, "optB88-vdW": 342.3, "RPBE": 334.4}, "PBE0-D3(BJ)_entropy_at_298_K_and_1_bar_J_per_mol_K": -5}, "in_PBE0-D3(BJ)": {"imaginary_wavenumber_cm⁻¹": 2040, "breaking": [{"bond": "C–H", "length_Å": 1.414, "PBE0_order": 0.41}, {"bond": "O–H", "length_Å": 1.429, "PBE0_order": 0.13}], "forming": [{"bond": "H–H", "length_Å": 0.979, "PBE0_order": 0.26}], "atoms_Å": "C 0.000 0.000 0.000; H -0.100 1.075 -0.913; H -0.984 -0.425 -0.261; H -0.050 0.643 0.895; O 1.094 -0.692 -0.246; H 0.664 0.465 -0.966"}}, "forward_rate_at_300_°C": {"log10_per_s_in_100_Pa_of_N2": {"ωB97M-V": -21.3, "PBE0-D3(BJ)": -20.1, "r²SCAN-D4": -19.3, "ωB97M(2)": -21.7, "CCSD(T)": -21.7}, "in_ωB97M-V": {"at_high_pressure": {"log10_per_s": -21.3, "Arrhenius_energy_kJ_per_mol": 378, "log10_of_the_prefactor_per_s": 13.1}, "log10_of_the_share_of_10_Pa_of_this_reactant_that_this_step_alone_would_split_at_equilibrium": 0.0}}}, {"reaction": "CH3OH → CH2OH + H", "how": "a covalent bond breaks", "products_less_the_molecule": {"enthalpy_at_298_K_kJ_per_mol": {"ωB97M-V": 398.3, "PBE0-D3(BJ)": 384.7, "r²SCAN-D4": 379.6, "ωB97M(2)": 401.4, "CCSD(T)": 401.2}, "agreement": "They agree on its sign, and span 22 kJ/mol, or 5% of ωB97M-V's.", "the_same_in_plane_waves": {"rev-vdW-DF2": 393.5, "r²SCAN+rVV10": 379.2, "optB88-vdW": 390.5, "RPBE": 373.0}, "PBE0-D3(BJ)_entropy_at_298_K_and_1_bar_J_per_mol_K": 117}, "ceiling_on_the_forward_rate_at_300_°C": {"log10_per_s_in_100_Pa_of_N2": {"ωB97M-V": -21.4, "PBE0-D3(BJ)": -20.3, "r²SCAN-D4": -19.9, "ωB97M(2)": -21.7, "CCSD(T)": -21.7}, "in_ωB97M-V": {"at_high_pressure": {"log10_per_s": -19.4, "Arrhenius_energy_kJ_per_mol": 401, "log10_of_the_prefactor_per_s": 17.1}, "log10_of_the_share_of_10_Pa_of_this_reactant_that_this_step_alone_would_split_at_equilibrium": -13.0}}}], "these_channels_together": {"conditions": "10 Pa of the vapour in 100 Pa of N2. In ωB97M-V at 300 °C the fastest is CH3OH → CH3 + OH, which has only a ceiling. It's for single molecules, with no oligomer counted.", "fastest_of_them_at_300_°C": "the same in every method", "log10_of_the_ceiling_on_the_forward_rate_per_s": {"100 °C": {"ωB97M-V": -38.3, "PBE0-D3(BJ)": -37.1, "r²SCAN-D4": -34.8, "ωB97M(2)": -38.7, "CCSD(T)": -37.7}, "200 °C": {"ωB97M-V": -27.2, "PBE0-D3(BJ)": -26.3, "r²SCAN-D4": -24.5, "ωB97M(2)": -27.5, "CCSD(T)": -26.8}, "300 °C": {"ωB97M-V": -20.0, "PBE0-D3(BJ)": -19.3, "r²SCAN-D4": -17.9, "ωB97M(2)": -20.3, "CCSD(T)": -19.7}, "400 °C": {"ωB97M-V": -15.0, "PBE0-D3(BJ)": -14.4, "r²SCAN-D4": -13.2, "ωB97M(2)": -15.2, "CCSD(T)": -14.8}}, "spread_across_methods_in_powers_of_ten": {"100 °C": 3.9, "200 °C": 3.0, "300 °C": 2.4, "400 °C": 2.0}, "°C_at_which_the_ceiling_on_the_forward_rate_reaches_0.01_per_s": {"ωB97M-V": "over 800", "PBE0-D3(BJ)": "over 800", "r²SCAN-D4": "over 800", "ωB97M(2)": "over 800", "CCSD(T)": "over 800"}, "°C_at_which_CH3OH → CH3 + OH_alone_would_split_1%_of_10_Pa_of_its_reactant_at_equilibrium": {"ωB97M-V": "over 800", "PBE0-D3(BJ)": "over 800", "r²SCAN-D4": "over 800", "ωB97M(2)": "over 800", "CCSD(T)": "over 800"}}, "species": [{"species": "CH3OH", "spin_in_ωB97M-V": "singlet", "in_PBE0-D3(BJ)": {"bond_lengths_Å": {"C–H": [1.09, 1.1], "C–O": [1.41], "O–H": [0.96]}, "dipole_moment_D": 1.62, "highest_filled_level_eV": -7.97, "orbital_gap_eV": 7.77, "zero_point_energy_kJ_per_mol": 135.2, "entropy_at_298_K_J_per_mol_K": 238, "atoms_Å": "C 0.000 0.000 0.000; H -0.358 0.795 -0.663; H -0.805 -0.722 0.130; H 0.231 0.434 0.979; O 1.096 -0.699 -0.547; H 1.821 -0.085 -0.672"}}, {"species": "CH3", "spin_in_ωB97M-V": "doublet", "in_PBE0-D3(BJ)": {"bond_lengths_Å": {"C–H": [1.08]}, "atoms_Å": "C 0.000 0.000 0.000; H 0.208 0.568 0.894; H -0.318 -1.029 0.076; H 0.110 0.460 -0.970"}}, {"species": "OH", "spin_in_ωB97M-V": "doublet", "in_PBE0-D3(BJ)": {"bond_lengths_Å": {"O–H": [0.97]}, "atoms_Å": "O 0.000 0.000 0.000; H 0.779 0.576 -0.068"}}, {"species": "CH2OH", "spin_in_ωB97M-V": "doublet", "in_PBE0-D3(BJ)": {"bond_lengths_Å": {"C–H": [1.08], "C–O": [1.36], "O–H": [0.96]}, "atoms_Å": "C 0.000 0.000 0.000; H 0.155 -1.022 0.310; H -0.991 0.434 -0.039; O 1.067 0.809 0.220; H 0.842 1.711 -0.013"}}, {"species": "H", "spin_in_ωB97M-V": "doublet"}, {"species": "HCHO", "spin_in_ωB97M-V": "singlet", "in_PBE0-D3(BJ)": {"bond_lengths_Å": {"C–H": [1.11], "C–O": [1.2]}, "atoms_Å": "C 0.000 0.000 0.000; H -0.018 0.589 0.937; H -0.346 -1.049 0.077; O 0.372 0.470 -1.035"}}, {"species": "H2", "spin_in_ωB97M-V": "singlet", "in_PBE0-D3(BJ)": {"bond_lengths_Å": {"H–H": [0.74]}, "atoms_Å": "H 0.000 0.000 0.000; H -0.017 0.678 -0.309"}}], "relaxed_again_in_plane_waves": {"method": "From the same search, relaxed in rev-vdW-DF2 with the spin held, and with vibrations by finite differences. Its entropy is harmonic, at 1 bar, with softer modes raised to 50 cm⁻¹.", "species": [{"species": "CH3OH", "in_rev-vdW-DF2": {"spin": "singlet", "entropy_at_298_K_J_per_mol_K": 239, "wavenumbers_cm⁻¹_(imaginary_as_negative)": "290 1007 1050 1133 1330 1428 1446 1459 2904 2951 3028 3704"}}]}, "run_times": ["search over shapes, conformers and spins, with the learned potential OrbMol-v2, 6 runs (2 to 6 atoms): 10 to 16 s each on 4 vCPUs (AMD EPYC, Intel Xeon).", "rev-vdW-DF2 relaxations and vibrations in plane waves, in the DFT code (6 atoms): 197 s on 8 vCPUs (AMD EPYC).", "single points in four functionals in plane waves, in the DFT code, 9 runs (1 to 6 atoms): 43 to 71 s each on 8 vCPUs (AMD EPYC).", "PBE0-D3(BJ) relaxations and vibrations, in the DFT code, 7 runs (1 to 6 atoms): 3 to 25 s each on 4 vCPUs (AMD EPYC).", "single points in four functionals, with PBE0's charges and bond orders, in the DFT code, 8 runs (1 to 6 atoms): 4 to 15 s each on 4 vCPUs (AMD EPYC).", "survey of the ways to fall apart, with the learned potential OrbMol-v2 (6 atoms): 15 s on 4 vCPUs (AMD EPYC).", "CCSD(T) in a triple-zeta basis, and MP2 in a quadruple-zeta one, in the DFT code, 8 runs (1 to 6 atoms): 2 to 8 s each on 4 vCPUs (AMD EPYC).", "search for a saddle point, with the learned potential OrbMol-v2 (6 atoms): 45 s on 4 vCPUs (AMD EPYC).", "PBE0-D3(BJ) saddle search and vibrations, in the DFT code (6 atoms): 24 s on 4 vCPUs (AMD EPYC)."]}